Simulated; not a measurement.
{"formula": "Gd3CoAl3Ge2", "space_group": "P-62m", "property": "magnetic moments under pressure", "method": {"name": "r²SCAN, from cells of slightly less and more volume with the shape and atoms relaxed, at 0 K", "program": "dft", "known_error": "In our tests of r²SCAN on three strongly magnetic metals, the net moment's fall with pressure was within 12% of the measured one in two of them, but three times too small in YFe₂, and in 29 crystals whose d ln m/d ln V was 1 or more, another meta-GGA found no magnetic order in half, and typically differed by a factor of two in the rest."}, "notes": ["The remaining notes are on the crystal's structure and ground state.", "r²SCAN can give a metal moments that are too large, or that the real one lacks, and can choose the wrong order."], "structure": {"cell": {"a": 6.959, "c": 4.207}, "sites": [["Gd", "3f", 0.4013, 0, 0], ["Co", "1a", 0, 0, 0], ["Al", "3g", 0.774, 0, 0.5], ["Ge", "2d", "1/3", "2/3", 0.5]], "relaxed_in": "r²SCAN", "starting_structure": "a calculated one from the Open Quantum Materials Database"}, "values": {"log_moment_slope_with_log_volume": 0.25, "hydrostatic_bulk_modulus_GPa": 90.1}, "ground_state": {"method": "r²SCAN", "program": "dft", "energy_above_hull_meV_per_atom": 0, "magnetic_order": "antiferromagnetic"}, "notes_on_the_results": {"notes": ["With 2% less and more volume (steps of 0.02 in ln V), and the shape and atoms relaxed, in the same magnetic order, the pressure changes by +1.88 and −1.72 GPa, which is a bulk modulus of 90.1 GPa. Each 1% of volume changes a by 0.37% and c by 0.26%.", "The integral of the spin density's size, which is 2.56 μB per atom, changes by −0.49% when squeezed and by +0.50% when stretched, so d ln m/d ln V is 0.25."]}, "run_times": {"this_property": ["r²SCAN relaxation in a fixed cell, 5 runs (18 atoms, 294 k-points, spin-polarised): from 30 s (1 step) to 51 s (3 steps) on 16 vCPUs (AMD EPYC), summing to 3.4 min."]}}